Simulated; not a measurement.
{"formula": "Zr2TiPtN", "space_group": "P4/mmm", "property": "optical response and colour of a metal", "method": {"name": "r²SCAN", "program": "dft", "known_error": "In our tests on 21 metals, its reflectance near 633 nm missed the measured one by 4 percentage points in the median, but by 19 to 28 in copper, TiN and AuAl₂, and in an earlier test by 38 in VN."}, "notes": ["The spectrum is that of independent particles, without local fields or spin–orbit coupling. The free electrons' damping isn't calculated, but taken as 0.1 eV. The transitions between bands are smeared by 0.1 eV, and their lifetimes, which would smooth peaks and dips, are left out.", "A reflectance is a flat surface's at normal incidence, and the colour is that of its mirror reflection in daylight. They and ε are means over polarisations. The film is free-standing and has that mean ε, and the sunlight is AM1.5G. The sphere is far smaller than the wavelength, and a value for a range is a mean over photon energy.", "These are the figures of the magnetic order that is given, and can change much with that order. The plasma energy and colour can be far off if the moments are false.", "The lowest plasmon is taken as the first energy at which ε₁ rises through zero with an ε₂ under 2, or under 5 if that zero is sharp. The strongest peak of energy loss can lie far higher. Over 8 eV ε₁ often grazes zero, so the plasmon can be many eV wide, and another zero could have counted. Its energy hasn't been tested against measurement.", "The remaining notes are on the crystal's structure and ground state.", "r²SCAN can give a metal moments that are too large, or that the real one lacks, and can choose the wrong order."], "structure": {"cell": {"a": 4.447, "c": 4.046}, "sites": [["Zr", "2e", 0, 0.5, 0.5], ["Ti", "1a", 0, 0, 0], ["Pt", "1c", 0.5, 0.5, 0], ["N", "1b", 0, 0, 0.5]], "relaxed_in": "r²SCAN", "starting_structure": "a calculated one from the Alexandria database"}, "values": {"unscreened_plasma_energy_of_free_electrons_eV": 3.86, "least_unscreened_plasma_energy_over_polarisations_eV": 3.78, "polarisation_of_plasmon_and_onset": "none, as they are those of the mean ε", "lowest_plasmon_eV": 13.08, "interband_onset_eV": null, "reflectance_percent": {"450 nm": 47, "550 nm": 48, "633 nm": 51, "650 nm": 52}, "permittivity_at_633_nm": {"ε1": 0.41, "ε2": 18}, "interband_ε2": {"0.5 eV": 37, "0.75 eV": 27, "1 eV": 27, "1.25 eV": 27, "1.5 eV": 25, "2 eV": 17, "3 eV": 11, "5 eV": 9.2}, "colour_CIELAB": {"L*": 75, "a*": 0, "b*": 2, "C*": 2}, "sunlight_absorbed_by_an_opaque_piece_percent": 46, "daylight_through_a_10_nm_film_percent": 27, "width_of_hyperbolic_range_eV": 0.0, "absorption_of_a_small_sphere_in_water_um2_per_um3": {"400 to 700 nm": 17, "700 to 1350 nm": 5.4}, "mean_interband_ε2_from_800_to_2500_nm": 28}, "ground_state": {"method": "r²SCAN", "program": "dft", "energy_above_hull_meV_per_atom": 87, "magnetic_order": "ferromagnetic"}, "notes_on_the_results": {"notes": ["The free electrons' plasma energy is 3.86 eV (3.8 across c and 4.0 along c). The mean ε₁ first rises through zero at 0.89 eV, but with an ε₂ of 29 that is too damped to count as a plasmon. The lowest zero that is sharp, or has little loss, is the plasmon at 13.08 eV.", "Up to 8 eV, the mean ε₂ of the transitions between bands has local peaks of 12 at 4.0 eV and 9.3 at 6.2 eV. It is already over 1 at 0.3 eV, the lowest energy that is looked at, so no onset is given. A clear window, in which it stays under 1 just above the plasmon, is looked for only where the plasmon lies under 5 eV.", "At 633 nm, depending on the polarisation, it reflects 54% across c and 45% along c, a contrast of 9 points.", "Between 0.5 and 5 eV, a small sphere of it in water absorbs with its most prominent peak at 3.44 eV, where its cross-section for each volume is 30 μm² per μm³ and ε is 0.75 + 8.0i for the polarisation that absorbs most. By 5 eV that cross-section has risen further, to 51. The sphere's plasmon needs ε₁ near −3.5 and a small ε₂.", "From 4.26 eV to 4.98 eV, ε₁ is negative for one polarisation and positive for another, and that is the widest of several such stretches. But to count as hyperbolic it has to be larger in size than ε₂ in both, and no such range is 0.05 eV wide. Within that stretch it comes nearest at 4.74 eV, where ε is −0.50 + 9.2i across c and 0.74 + 13i along c."]}, "run_times": {"this_property": ["r²SCAN single point with independent-particle optics (5 atoms, 1,024 k-points, 76 bands, k·p interpolation between the k-points, spin-polarised): 83 s on 4 vCPUs (AMD EPYC)."]}}